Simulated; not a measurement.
{"formula": "RbAgPuCl6", "space_group": "P-31c", "property": "magnetic ground state among collinear orders", "method": {"name": "r²SCAN+U (U = 1 eV on Pu)", "program": "dft", "known_error": "Our tests don't give its error for the magnetic order of a compound of Np or Pu, and it can choose the wrong order, or give one to a crystal that really has none."}, "notes": ["The moments are spins alone, and a site's is that within a sphere whose radius is about 0.4 of its atom's shortest bond.", "The values with spin–orbit coupling rest on a further run, with no atom moved and the spins started along c. All the others leave it out. A small change in an actinide's spin doesn't show that the coupling matters little.", "The moments on plutonium are the spins alone, without the orbital moment, which opposes the spin and is usually as large or larger. The real moments on plutonium, and their order, may be quite different, or they may vanish."], "caution": "Some of these results are doubtful; see the notes after them.", "structure": {"cell": {"a": 6.905, "c": 14.735}, "sites": [["Rb", "2b", 0, 0, 0], ["Ag", "2c", "1/3", "2/3", 0.25], ["Pu", "2d", "2/3", "1/3", 0.25], ["Cl", "12i", 0.0153, 0.367, 0.6472]], "relaxed_in": "r²SCAN+U (U = 1 eV on Pu)", "starting_structure": "a calculated one from the Alexandria database"}, "values": {"magnetic_order": "ferromagnetic", "kind_of_order_is_decided_in_this_method": false, "net_moment_μB_per_formula_unit": 4.0, "magnetisation_T": 0.15, "site_moments_μB": {"Pu": 3.89}, "with_spin_orbit": {"sizes_of_spin_moments_μB": {"Pu": 3.7}, "net_spin_moment_μB_per_formula_unit": 3.85}, "without_it_on_the_same_k_points": {"sizes_of_spin_moments_μB": {"Pu": 3.89}, "net_spin_moment_μB_per_formula_unit": 4.0}, "list_of_orders": [{"order": "spins opposed in none of the Pu–Pu pairs at 6.86 Å and half at 8.36 Å", "energy_meV_per_magnetic_atom": 0.0}, {"order": "parallel spins", "energy_meV_per_magnetic_atom": 0}, {"order": "spins opposed in none of the Pu–Pu pairs at 6.86 Å and all at 8.36 Å", "energy_meV_per_magnetic_atom": 0.0}, {"order": "spins opposed in all of the Pu–Pu pairs at 6.86 Å and all at 8.36 Å", "energy_meV_per_magnetic_atom": 0.3}]}, "ground_state": {"method": "r²SCAN+U", "program": "dft", "energy_above_hull_meV_per_atom": 14}, "notes_on_the_results": {"notes": ["By their coarse meshes of k-points, the list's energies can be several meV off.", "The lowest orders that were compared lie within 1 meV per magnetic atom of each other, so in this method the crystal would order only below about 10 K, if at all, unless other pairs of spins couple more strongly.", "The magnetic order is undecided, since the lowest states are too close to rank with confidence. One of them has opposed spins and no net moment, and the values are for another.", "This is the lowest state found from nine collinear starts. The list's distances and energies, per Pu, are from rougher runs with fewer k-points, on the structure relaxed from parallel spins. The list leaves out further states, from +0.3 up.", "An order of the f orbitals strains the crystal by up to 1.4% and shifts atoms by up to 0.05 Å, which is averaged out in the structure that is given.", "The electrons with a U may settle in several states, and this is the lowest that a search found in this cell. The orbitals with a U have less symmetry than the starting structure, and the atoms were free to follow. An order of f orbitals can distort a crystal far more here than it really does. A run that starts from free atoms' orbitals, with high parallel spins, ends instead in another insulating state. That lies 26 meV per atom above the lowest state that a search of the orbitals finds, with both on a starting guess that a learned potential had relaxed and DFT hadn't."]}}